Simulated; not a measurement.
{"formula": "CaCu3O4", "space_group": "Cmmm", "property": "phonon spectrum", "method": {"name": "harmonic phonons by finite displacements in r²SCAN", "program": "The DFT code for the forces and phonopy 4.13 for the interpolation, with our own scripts for the force constants and sums", "known_error": "In our tests of r²SCAN on magnetic insulators, mostly with a U, the highest optical frequency at Γ, without any longitudinal shift, was typically 1% from the measured one and at worst 35% (17 crystals), and the entropy, which lacks the spins' part, up to 22% too low (4)."}, "notes": ["The force constants are from frozen waves at 6 distinct wavevectors, on a superlattice that is at least 6 Å across.", "The LO–TO splitting is from Born charges and ε∞ found by perturbation theory with PBEsol+U, on the crystal as relaxed in PBEsol+U, with a U of 7 eV on Cu, so the longitudinal modes and the highest frequency are less sure than the rest.", "The optical frequencies at Γ are without the shift of the longitudinal modes.", "The sums over the modes are given whether or not the crystal survives to each temperature, and leave out anharmonicity, thermal expansion and the spins' part.", "An instability between the calculated wavevectors could be missed, as could a weak one to a uniform strain.", "The Debye temperature is that of a Debye spectrum with the same mean frequency, and can lie far from the usual one, which rests on the sound waves.", "The dispersion's lines are in the reciprocal axes of the conventional cell, and run from Γ up to the wave that doubles the primitive cell. A point with * is interpolated, which is least sure for the lowest branches, and can make a real mode imaginary. At ζ = 0 the longitudinal modes have their shift for that direction. On a superlattice under 10 Å across, a low mode with * can be off by half or more, as one was in our test of HfVGe.", "Wavevectors q are in the reciprocal axes of the conventional cell. After ≡ comes the shortest equivalent one.", "The remaining notes are on the crystal's structure and ground state.", "r²SCAN can choose the wrong magnetic order, or give one to a crystal that really has none."], "caution": "Some of these results are doubtful; see the notes after them.", "values": {"has_imaginary_modes": null, "highest_frequency_cm-1": 645, "optical_frequencies_at_gamma_cm-1": [99, 106, 128, 137, 164, 166, 182, 192, 243, 260, 280, 286, 322, 371, 419, 486, 510, 556, 560, 612, 621], "highest_longitudinal_frequency_at_gamma_cm-1": 645, "frequencies_at_zone_boundary_cm-1": {"q = (1/2, 1/2, 0)": [18, 71, 109, 111, 143, 147, 174, 176, 200, 201, 216, 223, 243, 249, 255, 307, 419, 457, 478, 508, 545, 585, 599, 623], "q = (1, 0, 0) ≡ (0, 1, 0)": [45, 61, 104, 111, 112, 132, 160, 165, 193, 209, 230, 237, 238, 239, 259, 310, 354, 427, 489, 490, 583, 593, 612, 640], "q = (0, 0, 1/2)": [68, 69, 90, 94, 129, 165, 173, 235, 236, 240, 260, 264, 268, 302, 307, 344, 361, 424, 487, 505, 526, 556, 605, 613], "q = (1/2, 1/2, 1/2)": [74, 85, 99, 137, 171, 177, 201, 210, 228, 236, 260, 262, 280, 291, 299, 310, 421, 445, 470, 480, 529, 567, 587, 610], "q = (1, 0, 1/2) ≡ (0, 1, 1/2)": [78, 85, 90, 127, 164, 170, 202, 209, 232, 232, 246, 270, 285, 298, 303, 304, 344, 427, 484, 484, 540, 590, 592, 627]}, "dispersion_cm-1": {"(ζ, 0, 0)": {"ζ = 0": [0, 0, 0, 99, 106, 128, 137, 164, 166, 192, 196, 243, 260, 280, 289, 322, 371, 428, 486, 510, 556, 612, 621, 642], "ζ = 1/4*": [25, 58, 62, 126, 130, 133, 149, 153, 183, 188, 202, 217, 250, 274, 294, 311, 397, 451, 472, 517, 538, 594, 616, 641], "ζ = 1/2*": [44, 50, 98, 128, 141, 147, 179, 180, 193, 197, 211, 223, 240, 245, 281, 293, 419, 455, 479, 516, 540, 566, 613, 626], "ζ = 3/4*": [55, 61, 82, 134, 139, 149, 160, 176, 178, 209, 222, 226, 238, 255, 260, 304, 379, 438, 477, 511, 572, 599, 609, 612], "ζ = 1": [45, 61, 104, 111, 112, 132, 160, 165, 193, 209, 230, 237, 238, 239, 259, 310, 354, 427, 489, 490, 583, 593, 612, 640]}, "(0, ζ, 0)": {"ζ = 0": [0, 0, 0, 99, 106, 128, 137, 164, 166, 182, 205, 243, 260, 280, 286, 332, 371, 419, 510, 545, 556, 560, 621, 645], "ζ = 1/4*": [12, 28, 66, 100, 102, 115, 152, 166, 167, 177, 204, 243, 258, 275, 286, 327, 378, 409, 513, 529, 564, 568, 618, 644], "ζ = 1/2*": [24, 56, 88, 105, 111, 130, 159, 166, 166, 181, 201, 242, 252, 259, 294, 312, 381, 402, 509, 509, 575, 579, 614, 643], "ζ = 3/4*": [36, 71, 85, 109, 111, 148, 160, 165, 184, 199, 202, 241, 243, 244, 285, 305, 363, 418, 494, 497, 583, 588, 612, 641], "ζ = 1": [45, 61, 104, 111, 112, 132, 160, 165, 193, 209, 230, 237, 238, 239, 259, 310, 354, 427, 489, 490, 583, 593, 612, 640]}, "(0, 0, ζ)": {"ζ = 0": [0, 0, 0, 99, 106, 128, 137, 166, 181, 182, 192, 243, 280, 286, 322, 370, 371, 419, 486, 510, 556, 560, 612, 621], "ζ = 1/8*": [20, 22, 52, 109, 129, 136, 145, 179, 184, 190, 195, 243, 279, 283, 319, 368, 369, 420, 486, 509, 552, 560, 611, 620], "ζ = 1/4*": [39, 43, 81, 106, 133, 175, 183, 183, 187, 218, 229, 247, 274, 275, 312, 364, 366, 421, 487, 507, 541, 558, 609, 617], "ζ = 3/8*": [58, 60, 92, 97, 130, 168, 176, 222, 225, 236, 248, 268, 270, 283, 305, 355, 363, 423, 487, 505, 530, 557, 606, 614], "ζ = 1/2": [68, 69, 90, 94, 129, 165, 173, 235, 236, 240, 260, 264, 268, 302, 307, 344, 361, 424, 487, 505, 526, 556, 605, 613]}}, "density_of_states": {"bin_width_cm-1": 40, "percent_of_modes": [1, 4, 11, 6, 13, 12, 11, 9, 1, 2, 4, 4, 6, 4, 7, 6, 0]}, "mean_frequency_cm-1": 301, "mean_frequency_by_element_cm-1": {"Ca": 195, "Cu": 218, "O": 391}, "debye_temperature_of_the_mean_frequency_K": 578, "widest_gap_cm-1": 0, "zero_point_energy_meV_per_atom": 56.1, "vibrational_free_energy_meV_per_atom": {"50 K": 56, "100 K": 54, "200 K": 43, "298 K": 23, "600 K": -75, "1000 K": -261}, "vibrational_entropy_J_per_K_mol_atoms": {"50 K": 1.7, "100 K": 6.1, "200 K": 15.3, "298 K": 22.8, "600 K": 38.4, "1000 K": 50.7}, "isochoric_heat_capacity_J_per_K_mol_atoms": {"50 K": 3.6, "100 K": 9.6, "200 K": 17.0, "298 K": 20.4, "600 K": 23.6, "1000 K": 24.4}, "isochoric_specific_heat_at_298_K_J_per_g_K": 0.554, "mean_on_site_force_constant_N_per_m": {"Ca": 98, "Cu": 243, "O": 171}, "rms_displacement_along_one_axis_at_298_K_Å": null, "rms_displacement_along_one_axis_at_0_K_Å": null, "rms_displacement_by_axis_at_298_K_Å": null}, "structure": {"cell": {"a": 5.421, "b": 10.829, "c": 3.271}, "sites": [["Ca", "2a", 0, 0, 0], ["Cu", "2c", 0.5, 0, 0.5], ["Cu", "4j", 0, 0.2505, 0.5], ["O", "8q", 0.2468, 0.1237, 0.5]], "relaxed_in": "r²SCAN", "starting_structure": "a calculated one from the Alexandria database"}, "ground_state": {"method": "r²SCAN", "program": "dft", "energy_above_hull_meV_per_atom": 67, "magnetic_order": "antiferromagnetic"}, "notes_on_the_results": {"notes": ["The zone's boundary is listed only where a wave doubles the cell. The softest mode there has 53% of its kinetic energy on Cu and 40% on O, and moves the atoms mostly along c. O moves furthest.", "The spectrum has no gap wider than 6 cm⁻¹.", "A mode at Γ or on the zone's boundary is too soft, beside the calculation's noise, to be sure of its frequency or that it's real, so the displacements are unsettled and may be far off, and the sums at 50 to 200 K are less sure than the rest.", "The forces are those of its calculated antiferromagnetic order at 0 K.", "The remaining notes are on the crystal's structure and ground state.", "The crystal lies 67 meV per atom above another structure of this formula, one from the Materials Project in space group Pm-3n.", "Without a U, the gap in r²SCAN of a compound with moments on an open d shell can be several times too narrow."]}, "run_times": {"this_property": ["r²SCAN single point, 41 runs (spin-polarised): from 39 s (16 atoms, 256 k-points) to 2.3 min (32 atoms, 128 k-points) on 16 vCPUs, summing to 48 min.", "PBEsol+U single point, 5 runs (16 atoms, spin-polarised): from 8 s (36 k-points, light settings) to 27 s (240 k-points) on 4 vCPUs (AMD EPYC), summing to 68 s.", "PBEsol+U search for the lowest filling of the orbitals, 2 runs (16 atoms, 3×3×3 k-mesh, spin-polarised, light settings): 10 to 14 s each on 4 vCPUs (AMD EPYC).", "PBEsol+U relaxation (16 atoms, 72 k-points, spin-polarised, 6 steps): 9 s on 16 vCPUs (AMD EPYC).", "PBEsol+U single point with band energies, 3 runs (16 atoms, 240 k-points, spin-polarised): from 15 s (bands at 79 k-points) to 22 s (bands at 134 k-points) on 16 vCPUs (AMD EPYC), summing to 54 s.", "PBEsol+U DFPT permittivity and Born charges with their ground state (16 atoms, 144 k-points, further k-points of its own for the field's response, spin-polarised): 46 s on 16 vCPUs (AMD EPYC).", "phonopy, phonon spectrum and thermal properties from given force constants (8 atoms): 2 s on 4 vCPUs (Intel Xeon).", "phonopy, phonon density of states from given force constants (8 atoms): 2 s on 4 vCPUs (Intel Xeon).", "phonopy, phonon dispersion from given force constants (8 atoms): 1 s on 4 vCPUs (Intel Xeon).", "Together these used 13 vCPU-hours."]}}